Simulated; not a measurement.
{"step": "Ti(CH3)Cl2* + AlH3Cl* → TiH(CH3)Cl2* + AlH2Cl*", "face": "γ-TiAl(110)", "about": "Part of a network of reactions for the thermal atomic layer deposition of TiAl on itself. The slab was cut from the crystal at rev-vdW-DF2's lattice (a = 2.808, c = 4.064 Å), and is 8.4 Å thick, with its lowest 57% of atoms held and Al outermost. Its indices are those of the usual four-atom cell, whose a is √2 times that one. In rev-vdW-DF2 it had the lowest surface energy, by only 1 to 3%, of 8 endings of 5 low-index faces that aren't polar, each in its smallest cell, at chemical potentials midway between those of the film's equilibria with its two neighbouring solids. In rev-vdW-DF2's tests of this slab with Cl, CO and an adatom, a finer k-mesh than the energies' moved an energy of adsorption by up to 0.02 eV (1.3%), a wider cell (where the site was the same) by 0.02 eV (1.4%), and more held layers by 0.09 eV (6.0%), where the percentages are of those energies' mean size. The film is taken to be this form of the crystal, though it may grow in another, or be amorphous. The clean slab has no moment in rev-vdW-DF2, but r²SCAN+rVV10 has a magnetic state that is 5 meV an atom lower, which isn't used.", "method": "Plane-wave PAW DFT in our DFT code. rev-vdW-DF2 made the structures and vibrations, from starts that learned potentials proposed, and r²SCAN+rVV10, optB88-vdW and RPBE are single points on those structures. optB88-vdW is close kin to rev-vdW-DF2, so their agreement shows little, and RPBE has no dispersion, so it binds large fragments too weakly. A star marks what is adsorbed. Each fragment is alone in its cell on a clean face, where a film that grows is crowded and rough. Energies are electronic, with no zero-point energy unless they say so. The slab is Al48Ti36, with its lowest 48 atoms held, in a cell of 1.37 nm² by 25 Å, with a dipole correction. Its k-mesh is 2×2 shifted for structures and 3×3 for energies, which are extrapolated from a Gaussian smearing of 0.2 eV. Each energy had a search for lower electronic states. rev-vdW-DF2's also tested for a magnet, and the other methods have spin only where it found one. Wavenumbers are with the slab held still, so by the reduced mass the stretch of a bond to one of its atoms is too low, by up to about half where that atom is much the lighter. Reactants and products are each at their lowest found, and apart, from runs that aren't among those timed here. Atoms count as bonded within 1.22 times the sum of their covalent radii plus 0.1 Å, and hollows of different stacking aren't told apart.", "search": "The learned potential PET-MAD began 18 scans and 40 guesses with the bonds half made, and refined the lowest, which it also tried at 24 other places. Another learned potential climbed from 32 copies of the lowest tops. DFT tried 2 of the lowest paths, and a lower one may exist. Moves between sites and conformers are taken to be faster than the step. One calculator jumped between all these structures, which is the likely cause of any warning on its trajectory's energy.", "known_errors": ["Against 15 barriers of small molecules on Ru, Rh, Ir and NiAl, derived from measurements (three are those of functionals that match molecular beams, one of them RPBE), the mean absolute error was 0.41 eV (46% of the mean size) in rev-vdW-DF2, 0.50 (55%) in r²SCAN+rVV10, 0.35 (39%) in optB88-vdW and 0.16 (18%) in RPBE. On average rev-vdW-DF2 put the 7 from the gas 0.56 eV (77%) too low, the 5 splittings on the surface 0.29 eV (31%) too low and the 3 recombinations 0.28 eV (22%) too high. In rev-vdW-DF2, 29 differences between them of over 0.2 eV (0.87 on average) were 58% off, and 86% had the right sign. So rev-vdW-DF2 missed our pass mark (0.2 eV and 25%, with differences under 50% off and 85% right in sign). RPBE met it. Trends between faces are barely tested. No measured case had a halogen, a precursor or a large ligand, or was on Mo or a silicide.", "In all 26 whole reactions that were checked against tabulated enthalpies (of metal halides, carbonyls and RuO₄), all four methods put the way from the gaseous precursor to the film too far uphill, by a mean 1.6 to 1.9 eV a molecule (47% to 57% of the mean size). Their spread doesn't show this error, and how it's shared among the steps is unknown.", "A random 162 steps were searched again on PET-MAD alone, about three times as hard and from another seed. In rev-vdW-DF2 its top was over 0.1 eV lower (about 14% of a typical barrier) in 24, and that much higher in 11. Only 10 of the lower ones were converged saddles that lead to the products, and those were at most 0.5 eV lower.", "As a test of the program alone, VASP made r²SCAN+rVV10 single points on the same structures for 1099 steps of smaller fragments without spin. Its barriers differed from our DFT code's by a mean 0.004 eV (0.6% of their mean size), and by at most 0.03."], "outcome": "On the lowest proposed path DFT found no saddle, and its start relaxed straight to the products. The top is no stationary point: DFT relaxed it with its reacting coordinates held where PET-MAD's path was highest, and with springs on any other bond within the adsorbate that was about to part.", "top_above_the_reactants_eV": {"rev-vdW-DF2": 0.03, "r²SCAN+rVV10": -0.04, "optB88-vdW": 0.11, "RPBE": 0.25, "range": "0.29 eV, 270% of their mean size (0.15 eV without RPBE)"}, "reaction_energy_eV": {"rev-vdW-DF2": -0.3, "r²SCAN+rVV10": -0.34, "optB88-vdW": -0.28, "RPBE": -0.21, "range": "0.13 eV, 46% of their mean size (0.06 eV without RPBE)", "signs": "agree"}, "rates": {"about": "By transition-state theory, at kT/h over the highest in free energy of the top and the two sides, with no tunnelling, diffusion or count of equivalent paths. Where two fragments meet, a constant is per site, and is to be multiplied by both coverages. The adsorbate's atoms vibrate harmonically on a rigid slab, with imaginary modes and those under 50 cm⁻¹ raised to that, which understates the entropy of what is loosely bound.", "°C": [200, 300, 400], "forward": {"rev-vdW-DF2_zero_point_change_to_the_top_eV": -0.07, "rev-vdW-DF2_prefactor_over_the_top_at_300_°C_per_s": "1.8e+12", "log10_rate_constant_per_s": {"rev-vdW-DF2": [12.6, 12.6, 12.6], "r²SCAN+rVV10": [13.0, 13.1, 13.1], "optB88-vdW": [11.9, 12.0, 12.1], "RPBE": [10.3, 10.7, 11.0], "range": [2.7, 2.4, 2.1], "range_without_RPBE": [1.1, 1.1, 1.0]}}, "backward": {"rev-vdW-DF2_zero_point_change_to_the_top_eV": -0.11, "rev-vdW-DF2_prefactor_over_the_top_at_300_°C_per_s": "4.1e+12", "log10_rate_constant_per_s": {"rev-vdW-DF2": [10.2, 10.7, 11.0], "r²SCAN+rVV10": [10.1, 10.8, 11.2], "optB88-vdW": [9.6, 10.2, 10.6], "RPBE": [8.8, 9.6, 10.1], "range": [1.4, 1.2, 1.1], "range_without_RPBE": [0.6, 0.6, 0.6]}}}, "in_rev-vdW-DF2": {"apart": {"Ti(CH3)Cl2*": "Ti to 4 Al and 1 Ti; C to 1 Al; Cl to 1 Al (×2)", "AlH3Cl*": "Al to 4 Al and 1 Ti; H to 2 Ti; H to 1 Al (×2)", "AlH2Cl*": "Al to 4 Al and 1 Ti; H to 1 Al and 2 Ti; H to 1 Al", "TiH(CH3)Cl2*": "Ti to 4 Al and 1 Ti; C to 1 Al; Cl to 1 Al (×2); H to 1 Al"}, "along_the_path": {"top": {"eV_against_the_top_on_the_structures_mesh": 0.0, "parting_Al8–H11_Å": 2.03, "forming_Ti1–H11_Å": 2.32, "bonded": "Ti to 4 Al and 1 Ti; C to 1 Al; Cl to 1 Al (×2); Al to 2 Al and 2 Ti; H to 1 Ti; H to 1 Al; H to 1 Al and 1 Ti"}, "after": {"eV_against_the_top_on_the_structures_mesh": -0.16, "parting_Al8–H11_Å": 2.83, "forming_Ti1–H11_Å": 1.92, "bonded": "Ti to 4 Al and 1 Ti; C to 1 Al; Cl to 1 Al (×2); Al to 2 Al and 2 Ti; H to 1 Ti; H to 1 Al; H to 1 Al and 1 Ti"}}, "at_the_top": {"bonds_to_the_slab_Å": {"Ti1–Ti(s)": [2.72], "Ti1–Al(s)": [2.74, 2.77, 2.86, 2.89], "C2–Al(s)": [2.15], "Cl6–Al(s)": [2.47], "Cl7–Al(s)": [2.41], "Al8–Al(s)": [2.55, 2.72], "Al8–Ti(s)": [2.71, 2.73], "H10–Ti(s)": [1.88], "H11–Al(s)": [1.72], "H12–Ti(s)": [1.85], "H12–Al(s)": [1.98]}, "own_bonds_Å": {"Ti1–C2": 2.34, "Ti1–Cl6": 2.37, "Ti1–Cl7": 2.38, "Al8–Cl9": 2.12, "Al8–H10": 1.89, "Al8–H12": 1.89}, "bader_charge_e": -2.71, "bader_charges_e": {"Ti1": 1.15, "C2": -0.73, "Cl6": -0.74, "Cl7": -0.74, "Al8": 1.38, "Cl9": -0.81}, "work_function_eV": {"clean": 4.29, "with_it": 4.61}, "d_band_centre_of_the_bonded_atoms_when_clean_eV": 1.13, "largest_move_of_a_slab_atom_Å": 0.32, "wavenumbers_cm-1": "48i 53 71 84 98 104 143 158 167 173 179 184 211 240 266 287 344 374 389 477 518 544 571 640 713 730 803 1194 1235 1329 1362 1385 1409 2877 2933 3009", "structure_Å": "Ti1 0.00 0.00 1.48; C2 -1.59 -1.49 2.32; H3 -1.16 -2.49 2.49; H4 -2.69 -1.56 2.46; H5 -1.29 -0.85 3.17; Cl6 -1.26 1.77 2.43; Cl7 1.65 -1.44 2.42; Al8 3.95 1.41 1.25; Cl9 4.58 1.40 3.28; H10 3.57 3.18 0.71; H11 1.96 1.23 1.62; H12 3.64 -0.34 0.61; Ti(s) -0.08 0.02 -1.24; Al(s) 2.05 -1.39 0.04; Al(s) -2.00 -1.37 0.22; Al(s) 1.76 1.49 -0.07; Al(s) -2.03 1.52 0.10; Ti(s) 4.03 2.83 -1.07; Ti(s) 4.17 0.09 -1.11; Al(s) 6.37 1.49 0.01"}}, "notes": ["Another path has a saddle in rev-vdW-DF2, at +0.12 eV from this top.", "In r²SCAN+rVV10 the top lies below the reactants or the products, so the barrier is only the rise to the higher of those."], "doubts": ["Some of these results are doubtful; see the notes after them."], "notes_on_the_results": {"doubts": ["Ti(CH3)Cl2* has a moment, but r²SCAN+rVV10 would make the whole slab a magnet. So that method ran without spin, and its energy includes rev-vdW-DF2's change with spin, of -0.01 eV.", "Ti(CH3)Cl2* has a moment in RPBE that differs from rev-vdW-DF2's by over 2 μB, so that energy may include the slab's own magnetism.", "AlH3Cl* is 0.11 eV higher in rev-vdW-DF2 in the lowest pose found with no bond past the usual limit.", "AlH2Cl* is 0.14 eV higher in rev-vdW-DF2 in the lowest pose found with no bond past the usual limit."]}, "run_times": ["a search for a fragment's poses with the learned potential PET-MAD (91 atoms): 501 s on 16 vCPUs (AMD EPYC).", "a search for a step's saddles with the learned potential PET-MAD (96 atoms): 1,495 s on 16 vCPUs (AMD EPYC).", "rev-vdW-DF2 search for a saddle and its ends in our DFT code, with the learned potential PET-MAD choosing the steps (96 atoms): 911 s on 16 vCPUs (AMD EPYC).", "rev-vdW-DF2 relaxation of a slab in our DFT code (84 atoms): 24 s on 16 vCPUs (AMD EPYC).", "rev-vdW-DF2 single point on a slab in our DFT code, with a search for lower electronic states, 3 runs (84 to 96 atoms): 22 to 742 s each on 16 vCPUs (AMD EPYC, Intel Xeon).", "r²SCAN+rVV10 single point on a slab in our DFT code, with a search for lower electronic states, 2 runs (84 to 96 atoms): 85 to 123 s each on 16 vCPUs (AMD EPYC).", "optB88-vdW single point on a slab in our DFT code, with a search for lower electronic states, 2 runs (84 to 96 atoms): 35 to 47 s each on 16 vCPUs (AMD EPYC).", "RPBE single point on a slab in our DFT code, with a search for lower electronic states, 2 runs (84 to 96 atoms): 26 to 61 s each on 16 vCPUs (AMD EPYC, Intel Xeon).", "searches for saddles and their ends with a learned potential, and not DFT (96 atoms): 43 s on one shared H100.", "rev-vdW-DF2 force constants of an adsorbate by finite differences in our DFT code, 2 runs (96 atoms): 1,018 to 1,997 s each on 16 vCPUs (Intel Xeon)."]}